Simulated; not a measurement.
{"formula": "MgPdZn2", "space_group": "Pmmn", "property": "relaxed structure and formation energy", "method": {"name": "r²SCAN", "program": "dft", "known_error": "On alloys and other crystals with few anions or none in our tests, it missed measured formation enthalpies by 0.05 eV per atom and volumes by 1.5% on average. Its competing phases and elements may have used any of our builds. Put on one zero, their energies agreed within 0.13 meV per atom in nine of ten, but about one magnetic run in fifty ended in another state."}, "notes": ["A learned potential took the relaxation's first steps, and DFT finished it. No distortion of lower symmetry was looked for, except any that an order of spins or orbitals brings, so the crystal may be unstable against one.", "The hull is built from a list of measured and predicted phases of these elements, in the same method. Most of those were relaxed by a learned potential and then loosely by DFT, which in a few left the potential's cell as it was.", "In our tests the cohesive energies of 22 transition metals missed by 0.4 eV per atom on average, and a compound carries its elements' errors in proportion.", "The states at the Fermi level are averaged over about 0.1 eV.", "The formation energy is relative to hcp Mg, fcc Pd (ferromagnetic in r²SCAN, unlike the real metal; the moments lower that metal by about 10 meV per Pd atom) and hcp Zn."], "values": {"formation_energy_eV_per_atom": -0.419, "energy_above_hull_meV_per_atom": 36, "cohesive_energy_eV_per_atom": 2.61, "band_gap_eV": 0.0, "states_at_fermi_level_per_eV_per_atom": 0.29, "unenhanced_sommerfeld_coefficient_mJ_per_K2_per_mol_of_atoms": 0.68, "density_g_per_cm3": 7.28, "volume_Å3_per_atom": 14.91, "magnetic_order": "none", "dimensions_of_bonding": 3, "is_polar": false, "nearest_neighbours_Å": {"Zn–Zn": 2.68, "Mg–Pd": 2.7, "Pd–Zn": 2.7}, "neighbours": {"Mg": "4 Pd (2 at 2.70 and 2 at 2.73 Å) and 8 Zn (2 at 2.75, 4 at 2.80 and 2 at 2.88 Å) [anticuboctahedron]", "Pd": "8 Zn (2 at 2.70, 4 at 2.76 and 2 at 2.89 Å) and 4 Mg (2 at 2.70 and 2 at 2.73 Å) [anticuboctahedron]", "Zn": "4 Zn (3 at 2.68 and 1 at 2.77 Å), 4 Pd (1 at 2.70, 2 at 2.76 and 1 at 2.89 Å) and 4 Mg (1 at 2.75, 2 at 2.80 and 1 at 2.88 Å) [anticuboctahedron]"}, "shortest_distances_of_other_pairs_Å": {"Mg–Mg": 3.77, "Pd–Pd": 3.91}, "lowest_mixture_of_other_formulas": [{"formula": "Mg2PdZn3", "space_group": "R-3m", "share_of_atoms": 0.75, "formation_energy_eV_per_atom": -0.409, "structure_is_from": "Alexandria"}, {"formula": "PdZn", "space_group": "P4/mmm", "share_of_atoms": 0.25, "formation_energy_eV_per_atom": -0.596, "structure_is_from": "the Materials Project"}], "energy_above_that_mixture_meV_per_atom": 36}, "structure": {"origin_choice": 2, "cell": {"a": 4.463, "b": 5.447, "c": 4.906}, "sites": [["Mg", "2a", 0.25, 0.25, 0.1367], ["Pd", "2b", 0.25, 0.75, 0.1737], ["Zn", "4e", 0.25, 0.5044, 0.6518]], "relaxed_in": "r²SCAN", "before_relaxation": {"source": "a calculated one from the Open Quantum Materials Database", "space_group": "Pmmn", "origin_choice": 2, "cell": {"a": 4.508, "b": 5.493, "c": 4.954}, "sites": [["Mg", "2a", 0.25, 0.25, 0.1369], ["Pd", "2b", 0.25, 0.75, 0.1721], ["Zn", "4e", 0.25, 0.5047, 0.653]]}}, "notes_on_the_results": {"notes": ["Another structure of this formula, one from OQMD in space group I4/mmm, lies 16 meV per atom below the crystal. That structure has a formation energy of −0.435 eV per atom and 14.8 Å³ per atom, and is listed with 4 atoms in its primitive cell. On its own mesh of k-points, that structure's gap is zero in r²SCAN.", "No lower state came from starting with parallel spins."]}, "run_times": {"relaxation_and_ground_state": ["The learned potential PET-MAD, first guess at the structure, which DFT may not use (8 atoms): 14 s on 4 vCPUs (AMD EPYC).", "r²SCAN single point, 5 runs (8 atoms): from 8 s (256 k-points, light settings) to 16 s (256 k-points, spin-polarised, light settings) on 4 vCPUs (AMD EPYC), summing to 64 s.", "r²SCAN relaxation, 2 runs (8 atoms): 7 s (300 k-points, 5 steps) and 9 s (756 k-points, 4 steps) on 16 vCPUs.", "r²SCAN single point with band energies (8 atoms, 360 k-points, bands at 320 k-points): 8 s on 16 vCPUs (Intel Xeon).", "Together these used 12 vCPU-minutes."]}}